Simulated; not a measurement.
{"formula": "Ba2ZnTe2F2", "space_group": "P-4m2", "property": "relaxed structure and formation energy", "method": {"name": "r²SCAN+rVV10", "program": "dft", "known_error": "On compounds with a large volume per atom in our tests, it missed measured formation enthalpies by 0.06 eV per atom and volumes by 1.7% on average. Its competing phases and elements may have used one too. Put on one zero, their energies agreed within 0.13 meV per atom in nine of ten, but about one magnetic run in fifty ended in another state."}, "notes": ["A learned potential took the relaxation's first steps, and DFT finished it. No distortion of lower symmetry was looked for, except any that an order of spins or orbitals brings, so the crystal may be unstable against one.", "The values with spin–orbit coupling rest on a further run, with no atom moved. All the others leave it out.", "The hull is built from a list of measured and predicted phases of these elements, in the same method. Most of those were relaxed by a learned potential and then loosely by DFT, which in a few left the potential's cell as it was.", "A label such as F1 counts that element's sites, in the structure's order.", "The formation energy is relative to bcc Ba, hcp Zn, trigonal Te and F₂ molecules.", "Our list of phases has no other structure of this formula, so none was compared.", "The gap in r²SCAN+rVV10 is typically 20 to 30% too narrow, by our tests.", "With spin–orbit coupling a gap in r²SCAN+rVV10 is usually too narrow, so it needn't be nearer the real one than the gap without."], "values": {"formation_energy_eV_per_atom": -2.579, "energy_above_hull_meV_per_atom": 2, "cohesive_energy_eV_per_atom": 4.42, "band_gap_eV": 1.93, "gap_is_direct": true, "least_direct_gap_eV": 1.93, "density_g_per_cm3": 5.72, "volume_Å3_per_atom": 26.28, "magnetic_order": "none", "formation_energy_with_spin_orbit_eV_per_atom": -2.575, "band_gap_with_spin_orbit_eV": 1.7, "least_direct_gap_with_spin_orbit_eV": 1.7, "dimensions_of_bonding": 3, "is_polar": false, "nearest_neighbours_Å": {"Ba–F": 2.65, "Zn–Te": 2.68}, "neighbours": {"Ba": "4 F at 2.65 Å and 4 Te at 3.57 Å [BaF₄Te₄ square antiprism]", "Zn": "4 Te at 2.68 Å [ZnTe₄ tetrahedron]", "Te": "2 Zn at 2.68 Å (111° apart) and 4 Ba at 3.57 Å", "F1": "4 Ba at 2.65 Å", "F2": "4 Ba at 2.65 Å"}, "shortest_distances_of_other_pairs_Å": {"Ba–Zn": 3.93}, "lowest_mixture_of_other_formulas": [{"formula": "Ba2TeF2", "space_group": "I4/mmm", "share_of_atoms": 0.714, "formation_energy_eV_per_atom": -3.399, "structure_is_from": "Alexandria"}, {"formula": "ZnTe", "space_group": "F-43m", "share_of_atoms": 0.286, "formation_energy_eV_per_atom": -0.534, "structure_is_from": "the Materials Project"}], "energy_above_that_mixture_meV_per_atom": 2}, "structure": {"cell": {"a": 4.426, "c": 9.392}, "sites": [["Ba", "2g", 0, 0.5, 0.3457], ["Zn", "1a", 0, 0, 0], ["Te", "2g", 0, 0.5, 0.8381], ["F", "1c", 0.5, 0.5, 0.5], ["F", "1d", 0, 0, 0.5]], "relaxed_in": "r²SCAN+rVV10", "before_relaxation": {"source": "a calculated one from the Open Quantum Materials Database", "space_group": "P-4m2", "cell": {"a": 4.419, "c": 9.596}, "sites": [["Ba", "2g", 0, 0.5, 0.3434], ["Zn", "1a", 0, 0, 0], ["Te", "2g", 0, 0.5, 0.8391], ["F", "1c", 0.5, 0.5, 0.5], ["F", "1d", 0, 0, 0.5]]}}, "notes_on_the_results": {"notes": ["Through its 4 Te and 4 F, Ba shares faces with 4 Ba, edges with 4 Ba and 2 Zn, and corners with 4 Ba and 4 Zn. Through its 4 Te, Zn shares edges with 4 Ba, and corners with 8 Ba and 4 Zn (Zn–Te–Zn 111°).", "No moments survive from a start with parallel spins.", "The band gap is direct, at Γ."]}, "run_times": {"relaxation_and_ground_state": ["The learned potential PET-MAD, first guess at the structure, which DFT may not use (7 atoms): 11 s on 4 vCPUs (AMD EPYC).", "r²SCAN+rVV10 single point, 3 runs (7 atoms): from 9 s (75 k-points) to 15 s (75 k-points, spin-polarised) on 4 vCPUs (AMD EPYC), summing to 37 s.", "r²SCAN+rVV10 relaxation (7 atoms, 75 k-points, 6 steps): 16 s on 4 vCPUs (AMD EPYC).", "r²SCAN+rVV10 single point with band energies, 2 runs (7 atoms, 75 k-points): 8 s (bands at 3 k-points) and 17 s (bands at 58 k-points) on 4 vCPUs (AMD EPYC).", "r²SCAN+rVV10+SOC single point with band energies, 2 runs (7 atoms, 75 k-points): 11 s (with a search for the band edges over many further k-points) and 12 s (bands at 9 k-points) on 16 vCPUs (AMD EPYC).", "Together these used 12 vCPU-minutes."]}}